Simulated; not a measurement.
{"material": "amorphous Si₀.₈Nb₀.₂O₂.₁ on 4H-SiC", "family": "amorphous insulators on GaN and silicon carbide", "design": {"channel": "4H-SiC", "host": "Si", "guest": "Nb", "share": 0.2, "nitrogen": 0}, "what": "one cell of amorphous Si₀.₈Nb₀.₂O₂.₁", "formula": "Nb8O84Si32", "method": "Quenched from the melt with the learned potential PET-MAD, which also gave the vibrations, and relaxed with its cell in r²SCAN (our DFT code). The gap with vibrations is from one snapshot, so its difference from the gap at rest is noisy. A gap is at Γ. It passes over one filled level for every 20 anions, and up to as many empty ones that are spread over fewer than ten atoms. The optical permittivity is from r²SCAN in VASP.", "check_against_measurements": {"summary": "Barriers for holes were compared with 18 photoemission values from three groups, mostly of simple oxides on GaN. A change of insulator within one group's values was 0.63 eV off, against 1.03 eV for predicting no change, but among the metal oxides alone it was hardly better than predicting no change. Barriers for electrons failed the same check (1.6 eV off, no better than no change), and oxynitrides, the interface's own dipole and the other properties are unchecked.", "properties": {"barrier for holes": {"bar": "missed, with an error in a change of 0.63 eV, where 0.5 was allowed and predicting no change gives 1.03", "least_change_taken_as_resolved": "0.65 eV"}}, "failed": {"barrier for electrons": "an error in a change of 1.63 eV, against a bar of 0.50 and 1.60 for predicting no change"}}, "known_limit": "Against 12 measured cases on GaN and SiC, ten of this method's conduction edges were within about 0.8 eV, as often high as low. MgO's was about 3 eV too low, and that of an oxide of Al and Ti 1.5 eV too high. So a change in the barrier for electrons between insulators was no better than predicting none.", "caveats": ["By our own rule, a cell is partly crystallised if its cations' strongest Bragg peak is over half a perfect crystal's. Glassy ones have 0.15 to 0.4 of it, and some lie between.", "The hybrid's gaps of these glasses can miss those of real films by about 2 eV either way. Silica's is 9.9 eV against a measured 8.9 (Afanas'ev and Stesmans, 2000), and MgO's barriers on GaN are 2.3 eV for holes and 0.1 for electrons, against a measured 1.2 and 2.8 (Supardan and colleagues, 2019)."], "quench_ps": 13.8, "partly_crystallised": false, "density_g_cm3": 2.751, "optical_permittivity_zz": 2.542, "gap_ev": {"r2scan": 4.292, "hse06": 5.45, "dielectric_dependent_pbe0": 7.651, "dielectric_dependent_pbe0_with_vibrations": 7.376}, "cations": {"Nb": {"anions_around": 5.125, "median_bond_angstrom": 1.92}, "Si": {"anions_around": 4.0, "median_bond_angstrom": 1.619}}, "largest_force_left_ev_angstrom": 0.064, "structure_from_learned_potential": {"lattice_angstrom": [[12.09, 0.0, 0.0], [0.0, 12.09, 0.0], [0.0, 0.0, 12.09]], "sites_fractional": [["O", 0.4147, 0.9192, 0.1673], ["O", 0.2042, 0.0156, 0.1748], ["O", 0.8034, 0.7548, 0.9867], ["Si", 0.0912, 0.511, 0.6131], ["O", 0.7315, 0.9598, 0.0044], ["Si", 0.0915, 0.071, 0.3739], ["Nb", 0.8722, 0.7586, 0.3569], ["O", 0.71, 0.7256, 0.3622], ["O", 0.1995, 0.5354, 0.2724], ["O", 0.8579, 0.0025, 0.6254], ["Si", 0.2783, 0.2408, 0.3382], ["Si", 0.6801, 0.2983, 0.9492], ["O", 0.4603, 0.069, 0.3283], ["Si", 0.0723, 0.876, 0.7781], ["O", 0.0171, 0.1629, 0.722], ["O", 0.7608, 0.3457, 0.0439], ["Nb", 0.4963, 0.4535, 0.8369], ["O", 0.8469, 0.7355, 0.5355], ["Nb", 0.2601, 0.8869, 0.1623], ["O", 0.2925, 0.2452, 0.9883], ["O", 0.4152, 0.5038, 0.2137], ["Si", 0.7616, 0.4579, 0.1212], ["Si", 0.7114, 0.9625, 0.1364], ["O", 0.0076, 0.4224, 0.3476], ["Si", 0.3593, 0.6615, 0.9668], ["Si", 0.2378, 0.2983, 0.0965], ["Si", 0.5058, 0.9742, 0.2483], ["O", 0.5098, 0.9926, 0.9385], ["O", 0.5462, 0.6758, 0.228], ["O", 0.8722, 0.7113, 0.2039], ["O", 0.5968, 0.5525, 0.7652], ["O", 0.1354, 0.991, 0.7491], ["Si", 0.5385, 0.1115, 0.8843], ["O", 0.8697, 0.8992, 0.3657], ["O", 0.5814, 0.6591, 0.5804], ["O", 0.545, 0.3301, 0.7464], ["O", 0.6106, 0.2219, 0.4], ["Si", 0.2909, 0.5312, 0.1702], ["O", 0.453, 0.5703, 0.9398], ["O", 0.8159, 0.02, 0.1932], ["O", 0.6063, 0.1152, 0.7619], ["O", 0.0012, 0.7102, 0.0372], ["Si", 0.2362, 0.6761, 0.7506], ["Si", 0.7369, 0.8511, 0.9262], ["Si", 0.1374, 0.4577, 0.3676], ["Si", 0.6249, 0.7745, 0.2749], ["O", 0.1446, 0.5118, 0.4898], ["Si", 0.3357, 0.7574, 0.5445], ["O", 0.6351, 0.4896, 0.1559], ["O", 0.2265, 0.1999, 0.7781], ["O", 0.9743, 0.5749, 0.6052], ["O", 0.7924, 0.3566, 0.4269], ["O", 0.5829, 0.3931, 0.9472], ["O", 0.211, 0.1291, 0.3641], ["O", 0.8621, 0.5603, 0.4166], ["Si", 0.1209, 0.1172, 0.7927], ["O", 0.4047, 0.7896, 0.9472], ["Si", 0.8597, 0.6002, 0.5467], ["Si", 0.8738, 0.4382, 0.3565], ["Si", 0.6689, 0.6188, 0.6755], ["O", 0.2119, 0.7888, 0.5094], ["O", 0.165, 0.7847, 0.7669], ["O", 0.4998, 0.0894, 0.5396], ["O", 0.7355, 0.2789, 0.8243], ["O", 0.3398, 0.7096, 0.6704], ["O", 0.1083, 0.2659, 0.0916], ["Nb", 0.4936, 0.5625, 0.4946], ["O", 0.942, 0.1333, 0.0685], ["O", 0.6024, 0.0296, 0.1745], ["O", 0.6593, 0.9044, 0.6023], ["O", 0.1058, 0.9448, 0.4114], ["O", 0.6727, 0.2578, 0.5975], ["O", 0.3069, 0.6431, 0.0918], ["Si", 0.4935, 0.1588, 0.4217], ["O", 0.7386, 0.7217, 0.7211], ["O", 0.8743, 0.2756, 0.6367], ["O", 0.792, 0.8983, 0.8127], ["Si", 0.1388, 0.8166, 0.3995], ["Si", 0.8742, 0.6811, 0.0735], ["O", 0.2188, 0.806, 0.2908], ["O", 0.9731, 0.8369, 0.6955], ["Nb", 0.5213, 0.9526, 0.6169], ["O", 0.6133, 0.1831, 0.9708], ["O", 0.4452, 0.4638, 0.5849], ["O", 0.6132, 0.8064, 0.8994], ["O", 0.2683, 0.6371, 0.873], ["O", 0.1799, 0.8318, 0.0373], ["Si", 0.0466, 0.8363, 0.0224], ["Nb", 0.9207, 0.1364, 0.5822], ["O", 0.7559, 0.5415, 0.6067], ["Si", 0.4964, 0.8685, 0.8878], ["Nb", 0.9466, 0.3436, 0.7649], ["Si", 0.3216, 0.2508, 0.8587], ["Si", 0.7215, 0.2507, 0.4716], ["O", 0.2058, 0.3449, 0.3753], ["O", 0.2511, 0.4318, 0.0906], ["O", 0.8273, 0.556, 0.0577], ["O", 0.9929, 0.9206, 0.1129], ["Si", 0.6435, 0.2448, 0.725], ["O", 0.3546, 0.379, 0.8314], ["O", 0.4238, 0.1664, 0.8483], ["Si", 0.9444, 0.0373, 0.1619], ["O", 0.8294, 0.4329, 0.2324], ["O", 0.0357, 0.1337, 0.4805], ["O", 0.0105, 0.0823, 0.2689], ["O", 0.5498, 0.8737, 0.327], ["O", 0.0328, 0.7377, 0.3879], ["Nb", 0.8206, 0.8514, 0.6673], ["O", 0.3915, 0.2446, 0.4115], ["O", 0.0185, 0.8811, 0.8999], ["O", 0.2998, 0.2525, 0.2061], ["O", 0.421, 0.8628, 0.5399], ["Si", 0.0315, 0.204, 0.0002], ["O", 0.3793, 0.6634, 0.4588], ["O", 0.6875, 0.8344, 0.1714], ["Si", 0.542, 0.5417, 0.2368], ["O", 0.4724, 0.9013, 0.7574], ["O", 0.9804, 0.293, 0.9144], ["O", 0.1724, 0.5777, 0.6923], ["O", 0.0983, 0.1142, 0.9247], ["O", 0.8086, 0.1499, 0.4705], ["O", 0.5632, 0.5033, 0.3649], ["O", 0.0691, 0.394, 0.6743], ["O", 0.8778, 0.4639, 0.7934]]}, "structure_after_r2scan": {"lattice_angstrom": [[12.397, -0.546, 0.018], [-0.546, 12.241, 0.026], [0.018, 0.026, 11.899]], "sites_fractional": [["O", 0.4205, 0.9194, 0.1681], ["O", 0.2264, 0.0322, 0.1519], ["O", 0.8026, 0.7671, 0.9845], ["Si", 0.0978, 0.512, 0.6025], ["O", 0.7354, 0.9641, 0.0051], ["Si", 0.0904, 0.0711, 0.3823], ["Nb", 0.8746, 0.77, 0.3627], ["O", 0.7127, 0.7444, 0.3712], ["O", 0.2078, 0.5202, 0.2587], ["O", 0.8664, 0.9974, 0.6133], ["Si", 0.2819, 0.2422, 0.341], ["Si", 0.6515, 0.3171, 0.9497], ["O", 0.4698, 0.0677, 0.326], ["Si", 0.0655, 0.8671, 0.7725], ["O", 0.0238, 0.158, 0.7087], ["O", 0.7303, 0.3617, 0.0499], ["Nb", 0.482, 0.4507, 0.8133], ["O", 0.8553, 0.7295, 0.5353], ["Nb", 0.2656, 0.9028, 0.1568], ["O", 0.2958, 0.2227, 0.9886], ["O", 0.4164, 0.4931, 0.2081], ["Si", 0.7477, 0.4657, 0.1344], ["Si", 0.7147, 0.9568, 0.1392], ["O", 0.0137, 0.4186, 0.3425], ["Si", 0.3566, 0.659, 0.9536], ["Si", 0.2442, 0.2847, 0.0909], ["Si", 0.5141, 0.9723, 0.2513], ["O", 0.516, 0.992, 0.9415], ["O", 0.544, 0.6666, 0.2566], ["O", 0.8622, 0.7322, 0.2055], ["O", 0.6151, 0.5344, 0.7639], ["O", 0.1274, 0.9838, 0.7384], ["Si", 0.5309, 0.1119, 0.8831], ["O", 0.8855, 0.9078, 0.3835], ["O", 0.5987, 0.6396, 0.5743], ["O", 0.5282, 0.3219, 0.7326], ["O", 0.6141, 0.2318, 0.3956], ["Si", 0.2992, 0.5166, 0.158], ["O", 0.4336, 0.5743, 0.8975], ["O", 0.8259, 0.9971, 0.2], ["O", 0.6003, 0.122, 0.7591], ["O", 0.9882, 0.7078, 0.0409], ["Si", 0.2264, 0.6834, 0.7495], ["Si", 0.738, 0.8582, 0.9249], ["Si", 0.145, 0.4484, 0.3606], ["Si", 0.6227, 0.7764, 0.2852], ["O", 0.1544, 0.513, 0.4792], ["Si", 0.3365, 0.7729, 0.5488], ["O", 0.6336, 0.4857, 0.1964], ["O", 0.2286, 0.1835, 0.7705], ["O", 0.99, 0.5774, 0.596], ["O", 0.8068, 0.3551, 0.4257], ["O", 0.5569, 0.4004, 0.94], ["O", 0.2112, 0.1297, 0.3701], ["O", 0.8744, 0.5599, 0.4112], ["Si", 0.1162, 0.1075, 0.782], ["O", 0.4102, 0.7871, 0.9458], ["Si", 0.8758, 0.5991, 0.5435], ["Si", 0.8854, 0.44, 0.3509], ["Si", 0.6834, 0.6053, 0.6735], ["O", 0.218, 0.7945, 0.5053], ["O", 0.1424, 0.7736, 0.7497], ["O", 0.5076, 0.0986, 0.539], ["O", 0.7119, 0.3025, 0.8277], ["O", 0.3323, 0.7346, 0.6797], ["O", 0.1157, 0.251, 0.087], ["Nb", 0.4746, 0.5657, 0.5195], ["O", 0.9437, 0.12, 0.0694], ["O", 0.618, 0.0268, 0.1814], ["O", 0.6612, 0.912, 0.6022], ["O", 0.1054, 0.9527, 0.4366], ["O", 0.6761, 0.2764, 0.597], ["O", 0.3192, 0.6289, 0.0828], ["Si", 0.4969, 0.1628, 0.418], ["O", 0.737, 0.7198, 0.7205], ["O", 0.8661, 0.2582, 0.6609], ["O", 0.7929, 0.9049, 0.8077], ["Si", 0.1382, 0.8315, 0.4058], ["Si", 0.8605, 0.6932, 0.0761], ["O", 0.2132, 0.8389, 0.2926], ["O", 0.96, 0.8334, 0.6963], ["Nb", 0.5328, 0.9655, 0.6187], ["O", 0.5918, 0.1947, 0.9727], ["O", 0.429, 0.4913, 0.642], ["O", 0.6142, 0.8119, 0.8987], ["O", 0.2495, 0.6539, 0.8774], ["O", 0.1778, 0.8272, 0.0435], ["Si", 0.0486, 0.8304, 0.0249], ["Nb", 0.916, 0.1378, 0.579], ["O", 0.7745, 0.5391, 0.6117], ["Si", 0.5034, 0.8697, 0.888], ["Nb", 0.9595, 0.3389, 0.7653], ["Si", 0.3225, 0.2296, 0.856], ["Si", 0.7228, 0.2552, 0.4723], ["O", 0.2115, 0.3418, 0.379], ["O", 0.2616, 0.417, 0.0748], ["O", 0.798, 0.5721, 0.0658], ["O", 0.9999, 0.916, 0.1115], ["Si", 0.6335, 0.2571, 0.7226], ["O", 0.35, 0.3584, 0.8293], ["O", 0.4151, 0.1457, 0.8434], ["Si", 0.9505, 0.0243, 0.1623], ["O", 0.8372, 0.4391, 0.2264], ["O", 0.0258, 0.1437, 0.4703], ["O", 0.0249, 0.0678, 0.266], ["O", 0.5508, 0.8731, 0.3314], ["O", 0.032, 0.7492, 0.3868], ["Nb", 0.8164, 0.85, 0.6633], ["O", 0.3974, 0.241, 0.4077], ["O", 0.0246, 0.8714, 0.8997], ["O", 0.3021, 0.2552, 0.2073], ["O", 0.4266, 0.8775, 0.5389], ["Si", 0.0333, 0.1916, 0.9959], ["O", 0.3827, 0.6728, 0.4776], ["O", 0.6737, 0.8291, 0.1681], ["Si", 0.5328, 0.534, 0.2594], ["O", 0.4823, 0.9035, 0.7566], ["O", 0.9863, 0.2815, 0.9141], ["O", 0.1823, 0.5748, 0.6858], ["O", 0.0882, 0.105, 0.9152], ["O", 0.795, 0.1521, 0.4792], ["O", 0.5235, 0.4918, 0.3914], ["O", 0.0687, 0.3912, 0.6559], ["O", 0.9037, 0.4571, 0.7971]]}, "run_times": ["r²SCAN and HSE06 on the channel's crystal in our DFT code (8 atoms): 8 s on 16 vCPUs (Intel Xeon).", "melt, quench and vibrations of the glass with PET-MAD, 6 runs (124 atoms): 2,899 to 3,081 s each on 4 vCPUs (AMD EPYC).", "r²SCAN relaxation of the glass in our DFT code, 6 runs (124 atoms): 140 to 520 s each on 16 vCPUs (AMD EPYC, Intel Xeon).", "levels of the glass in our DFT code, once with HSE06 and twice with dielectric-dependent PBE0, 6 runs (124 atoms): 265 to 949 s each on 16 vCPUs (AMD EPYC, Intel Xeon).", "melt and quench of the insulator on the channel with PET-MAD, 10 runs (273 atoms): 760 to 2,359 s each on 16 vCPUs (AMD EPYC, Intel Xeon).", "r²SCAN relaxation of the stack in our DFT code, 10 runs (369 atoms): 163 to 709 s each on 16 vCPUs (AMD EPYC, Intel Xeon)."]}